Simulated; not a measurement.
{"formula": "FeSe", "space_group": "P4/nmm", "property": "phonon spectrum", "method": {"name": "harmonic phonons by finite displacements in r²SCAN+rVV10", "program": "The DFT code for the forces and phonopy 4.13 for the interpolation, with our own scripts for the force constants and sums", "known_error": "In our tests of r²SCAN on magnetic insulators, mostly with a U, the highest optical frequency at Γ, without any longitudinal shift, was typically 1% from the measured one and at worst 35% (17 crystals), and the entropy, which lacks the spins' part, up to 22% too low (4)."}, "notes": ["The force constants are from frozen waves at 6 distinct wavevectors, on a superlattice that is at least 7 Å across.", "Its magnetic state has less symmetry than its space group, as has any distortion that comes with it, which can split modes, and where it makes two kinds of one named point, the softer is listed.", "The sums over the modes are given whether or not the crystal survives to each temperature, and leave out anharmonicity, thermal expansion and the spins' part.", "An instability between the calculated wavevectors could be missed, as could a weak one to a uniform strain.", "The Debye temperature is that of a Debye spectrum with the same mean frequency, and can lie far from the usual one, which rests on the sound waves.", "The dispersion's lines are in the reciprocal axes of the conventional cell, and run from Γ up to the wave that doubles the primitive cell. A point with * is interpolated, which is least sure for the lowest branches, and can make a real mode imaginary. On a superlattice under 10 Å across, a low mode with * can be off by half or more, as one was in our test of HfVGe. The moments make some equivalent directions unlike. Each line is only one of those, and its indices don't say which. Without the LO–TO splitting, its longitudinal modes may be too low at ζ = 0, and any interpolated point is less sure.", "The remaining notes are on the crystal's structure and ground state.", "In square sheets of Fe in tetrahedra, r²SCAN gives moments that are too large, and often a gap. Real crystals with such sheets are mostly metals, with smaller moments or, as in FeSe and LiFeAs, no magnetic order.", "r²SCAN+rVV10 can choose the wrong magnetic order, or give one to a crystal that really has none."], "caution": "Some of these results are doubtful; see the notes after them.", "values": {"has_imaginary_modes": false, "highest_frequency_cm-1": 282, "optical_frequencies_at_gamma_cm-1": [109, 120, 184, 188, 214, 238, 259, 269, 277], "frequencies_at_zone_boundary_cm-1": {"Z": [31, 32, 47, 106, 116, 181, 184, 214, 240, 258, 268, 279], "R": [63, 63, 91, 91, 158, 158, 223, 223, 250, 250, 260, 260], "M": [69, 74, 120, 129, 161, 168, 184, 190, 224, 241, 281, 282], "A": [70, 80, 120, 127, 160, 165, 181, 190, 225, 243, 279, 281], "X": [73, 73, 91, 91, 154, 154, 222, 222, 250, 250, 259, 259]}, "dispersion_cm-1": {"(ζ, 0, 0)": {"ζ = 0": [0, 0, 0, 109, 120, 184, 188, 214, 238, 259, 269, 277], "ζ = 1/8*": [23, 28, 36, 111, 122, 181, 188, 220, 240, 257, 266, 275], "ζ = 1/4*": [44, 53, 64, 109, 132, 172, 193, 230, 246, 252, 262, 271], "ζ = 3/8*": [62, 72, 78, 102, 144, 163, 205, 239, 241, 252, 257, 265], "ζ = 1/2": [73, 73, 91, 91, 154, 154, 222, 222, 250, 250, 259, 259]}, "(ζ, ζ, 0)": {"ζ = 0": [0, 0, 0, 109, 120, 184, 188, 214, 238, 259, 269, 277], "ζ = 1/8*": [20, 27, 57, 111, 123, 179, 184, 220, 246, 257, 261, 275], "ζ = 1/4*": [42, 50, 102, 115, 133, 171, 179, 230, 240, 247, 262, 275], "ζ = 3/8*": [61, 67, 118, 124, 151, 164, 180, 212, 232, 238, 276, 279], "ζ = 1/2": [69, 74, 120, 129, 161, 168, 184, 190, 224, 241, 281, 282]}, "(0, 0, ζ)": {"ζ = 0": [0, 0, 0, 109, 120, 184, 188, 214, 238, 259, 269, 277], "ζ = 1/8*": [12, 12, 18, 109, 119, 184, 187, 214, 238, 259, 269, 277], "ζ = 1/4*": [22, 22, 33, 108, 118, 184, 185, 214, 239, 258, 268, 278], "ζ = 3/8*": [29, 29, 43, 107, 116, 182, 184, 214, 239, 258, 268, 278], "ζ = 1/2": [31, 32, 47, 106, 116, 181, 184, 214, 240, 258, 268, 279]}}, "density_of_states": {"bin_width_cm-1": 20, "percent_of_modes": [0, 2, 8, 9, 3, 9, 6, 6, 7, 7, 4, 10, 15, 13, 1]}, "mean_frequency_cm-1": 172, "mean_frequency_by_element_cm-1": {"Fe": 192, "Se": 153}, "debye_temperature_of_the_mean_frequency_K": 330, "widest_gap_cm-1": 0, "zero_point_energy_meV_per_atom": 32.0, "vibrational_free_energy_meV_per_atom": {"50 K": 31, "100 K": 27, "200 K": 8, "298 K": -23, "600 K": -158, "1000 K": -397}, "vibrational_entropy_J_per_K_mol_atoms": {"50 K": 4.3, "100 K": 11.9, "200 K": 25.0, "298 K": 34.0, "600 K": 50.8, "1000 K": 63.4}, "isochoric_heat_capacity_J_per_K_mol_atoms": {"50 K": 7.2, "100 K": 15.3, "200 K": 21.6, "298 K": 23.3, "600 K": 24.5, "1000 K": 24.8}, "isochoric_specific_heat_at_298_K_J_per_g_K": 0.346, "mean_on_site_force_constant_N_per_m": {"Fe": 140, "Se": 134}, "rms_displacement_along_one_axis_at_298_K_Å": {"Fe": 0.112, "Se": 0.112}, "rms_displacement_along_one_axis_at_0_K_Å": {"Fe": 0.047, "Se": 0.044}, "rms_displacement_by_axis_at_298_K_Å": {"Fe": {"c": 0.133, "perpendicular to c": 0.1}, "Se": {"c": 0.112, "perpendicular to c": 0.112}}}, "measured": ["Measured: Debye temperature 210 K (calorimetric, specific heat).", "Measured: Debye temperature 223 K (in the orthorhombic phase below about 90 K, from the low-temperature heat capacity, on a single crystal)."], "structure": {"origin_choice": 2, "cell": {"a": 3.91, "c": 5.496}, "sites": [["Fe", "2a", 0.75, 0.25, 0], ["Se", "2c", 0.25, 0.25, 0.2609]], "relaxed_in": "r²SCAN+rVV10", "starting_structure": "a measured one from the Crystallography Open Database"}, "ground_state": {"method": "r²SCAN+rVV10", "program": "dft", "energy_above_hull_meV_per_atom": 0, "magnetic_order": "antiferromagnetic"}, "notes_on_the_results": {"notes": ["No Born charges could be had, so the LO–TO splitting is left out near Γ, and the top of each band of modes may be too low. So may the highest frequency, and any gap between the bands may be too wide or not be real.", "The zone's boundary is listed only where a wave doubles the cell. The softest mode there has 58% of its kinetic energy on Se and 42% on Fe, and moves the atoms mostly perpendicular to c.", "The spectrum has no gap wider than 6 cm⁻¹.", "The displacements are rough, since they rest on long waves that slide layers, chains or molecules past one another.", "The forces are those of its calculated antiferromagnetic order at 0 K.", "The remaining notes are on the crystal's structure and ground state.", "Its volume ends 7% larger than in the measured structure from which it began, which is beyond the usual error.", "Only estimates put some other structures of this formula higher, so one may still be lower. They rest partly on a stored DFT result in the DFT code's r²SCAN, shifted by a fit to the scale of the DFT code's r²SCAN+rVV10, and partly on structures that a learned potential relaxed, and DFT didn't.", "In its magnetic order, a distortion strains the crystal by up to 2.6%, which is averaged out in the structure that is given."]}, "run_times": {"this_property": ["r²SCAN+rVV10 single point, 17 runs (spin-polarised): from 10 s (8 atoms, 384 k-points) to 65 s (16 atoms, 192 k-points) on 16 vCPUs (AMD EPYC), summing to 13 min.", "PBEsol+U single point, 2 runs (8 atoms, spin-polarised): 6 s (72 k-points) and 15 s (256 k-points) on 4 vCPUs (AMD EPYC).", "PBEsol+U relaxation (8 atoms, 128 k-points, spin-polarised, 7 steps): 25 s on 4 vCPUs (AMD EPYC).", "PBEsol+U relaxation (8 atoms, 240 k-points, spin-polarised, 2 steps): 6 s on 16 vCPUs (AMD EPYC).", "PBEsol+U single point with band energies (8 atoms, 240 k-points, bands at 127 k-points, spin-polarised): 10 s on 16 vCPUs (AMD EPYC).", "PBEsol+U single point with band energies (8 atoms, 240 k-points, bands at 14 k-points, spin-polarised): 15 s on 4 vCPUs (AMD EPYC).", "PBEsol+U DFPT permittivity and Born charges with their ground state, 2 runs (8 atoms, spin-polarised): 7.3 min (240 k-points, 1,008-point k-mesh for the field's response in a reduced basis) and 19 min (864 k-points, 1,152-point k-mesh for the field's response in a reduced basis) on 32 vCPUs (Intel Xeon).", "phonopy, phonon spectrum and thermal properties from given force constants (4 atoms): 2 s on 4 vCPUs (AMD EPYC).", "phonopy, phonon density of states from given force constants (4 atoms): 1 s on 4 vCPUs (AMD EPYC).", "phonopy, phonon dispersion from given force constants (4 atoms): 2 s on 4 vCPUs (AMD EPYC).", "Together these used 18 vCPU-hours."]}}